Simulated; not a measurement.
{"material": "amorphous SiO₂/largely crystalline HfO₂ with an oxide layer of 50% B and 50% P", "family": "dipole layers between amorphous silica and largely crystalline hafnia", "design": {"dopant": "P", "codopant": "B", "share": 50}, "added_cations_1e14_per_cm2": {"B": 3.63, "P": 3.63}, "method": "Learned potentials made this structure. NEP89 quenched the two films, and PET-MAD relaxed them, and then, with every mass set to 25 u, melted the middle of the stack at 5000 K, held it at 3200 K for 4.5 ps, cooled it to 1400 K in 9 ps and then to 100 K, and relaxed it. r²SCAN at 500 eV (PAW, Γ point, dipole correction) then relaxed it for up to 12 steps, towards 0.12 eV/Å. Atoms tagged 0 stayed where the potentials put them, and those tagged 2 moved as one body. The undoped stacks' and crystalline oxides' values were calculated beforehand in the DFT code, with the same PAW files. A threshold shift is the vacuum step of a blank, which is the same stack with a layer of HfO₂, less this stack's. In trials with P alone, no chain of bonds joined the silica to the hafnia in 3 of 16 cells. The shift of such a cell is that of two separate faces with the oxide between them, and not of a bonded gate stack.", "check_against_measurements": "This method missed its check: for six elements, differences between mean shifts were 0.32 V off, where 0.25 was allowed and predicting no change gives 0.44. That supports a large change's direction, and not its size. The other quantities are unchecked. No measured shift was compared for B. No measured shift was compared for P.", "limits": "There is no silicon channel, gate metal or fixed charge, and the layer was put at the interface by hand. The potentials have no explicit long-range electrostatics. PET-MAD's energies favour large dipoles more than r²SCAN's do, so it probably exaggerates differences between layers. The slab's free faces can set its gap. The melt's height is fixed by an assumed volume for each oxide, which the added thickness mostly repeats.", "note": "This is one small glass. Its step scatters from glass to glass by 0.6 to 1.2 V, depending on the layer, so only the mean of many is a prediction. A state's shares are as the DFT code divides it among the atoms, and another division would give other shares.", "zero_of_the_shifts": "The blank only adds HfO₂ to HfO₂, which should shift nothing, yet its vacuum step lies 0.26 ± 0.05 V from that of the stack with no layer, for an unknown cause. So the zero of these shifts is unsure by about that much, and those from the blank were mostly more negative than the measured ones.", "threshold_shift_of_all_cells_V": {"mean": -0.343, "standard_error": 0.113, "cells": 126, "mean_from_the_stack_with_no_layer": -0.078}, "r2SCAN": {"vacuum_step_hafnia_less_silica_eV": -2.584, "slab_gap_eV": 3.015, "highest_filled_state_shares": {"O": 0.94, "Si": 0.0, "Hf": 0.01, "B": 0.01, "P": 0.04}, "lowest_empty_state_shares": {"O": 0.4, "Si": 0.0, "Hf": 0.6, "B": 0.0, "P": 0.0}, "threshold_shift_V": 1.634, "largest_force_left_eV_per_angstrom": 0.105, "dopants": {"B": {"effective_coordination_number": 2.95, "oxygen_bond_angstrom": 1.367, "share_of_its_oxygens_on_Si": 0.08, "share_of_its_oxygens_on_Hf": 0.75}, "P": {"effective_coordination_number": 3.91, "oxygen_bond_angstrom": 1.537, "share_of_its_oxygens_on_Si": 0.07, "share_of_its_oxygens_on_Hf": 0.67}}, "Si_O_Si_bridges": 47, "oxygens_on_one_Si": 2, "O_O_bonds": 0}, "structure_from_the_learned_potentials": {"cell_angstrom": [10.5, 10.5, 30.0], "elements": "O O O O Si O O Si O O O Si O O Si O O Si O O O O O O O O O O Si O Si O Si O O Si O Si O O O O Si O Si O O Si O O Si Si Si O O Si O O O O O Si Si O Si Si O Si Si Si O O O O O O O O O O Hf Hf Hf Hf Hf O Hf O O Hf Hf O O O O O O O O Hf O O O Hf Hf O Hf O O Hf Hf O Hf O O Hf O O O O O O Hf O O Hf Hf Hf O O Hf Hf Hf O Hf O O O O O O O O O B B O O P O O O O O B P O O O B P O O O O O O P", "tags": "010000101011000010001100101101100111011101101010101010001111111000110110212121212221211122121222221122121221111222212111122112112111222211111221111111111111111111111111", "positions_angstrom": [[1.927, 1.31, 7.891], [8.13, 7.036, 10.183], [3.949, 4.829, 6.12], [0.362, 1.265, 5.77], [1.901, 1.433, 6.258], [4.692, 8.739, 5.636], [5.274, 5.687, 14.602], [2.369, 4.428, 6.25], [1.4, 1.416, 12.272], [0.579, 6.617, 7.694], [0.608, 6.558, 11.948], [5.352, 5.629, 12.986], [9.398, 4.539, 7.471], [5.057, 4.369, 8.32], [8.849, 8.543, 6.316], [2.846, 0.21, 5.744], [0.918, 9.199, 12.196], [0.757, 1.27, 9.007], [10.086, 7.746, 5.594], [2.122, 8.178, 6.115], [9.481, 0.547, 11.884], [8.872, 5.051, 11.715], [7.41, 8.107, 5.683], [7.438, 3.297, 8.696], [5.438, 2.752, 10.335], [5.612, 6.641, 6.929], [4.924, 7.909, 9.813], [2.555, 7.84, 10.723], [5.364, 5.053, 6.89], [0.665, 3.972, 12.134], [4.538, 2.879, 11.673], [6.166, 9.104, 7.754], [8.04, 3.655, 7.219], [3.027, 3.282, 11.296], [0.117, 5.151, 9.788], [8.972, 8.218, 9.489], [9.86, 1.13, 8.203], [0.556, 0.176, 11.673], [4.528, 1.342, 12.201], [0.846, 2.585, 9.948], [2.357, 2.89, 5.696], [8.309, 9.578, 10.073], [7.606, 5.91, 11.198], [6.804, 4.389, 6.409], [1.505, 2.801, 11.427], [1.598, 4.3, 7.705], [4.528, 9.192, 12.043], [5.981, 8.136, 6.446], [6.794, 0.196, 11.907], [1.528, 5.65, 5.495], [5.229, 0.058, 11.494], [9.491, 1.085, 6.616], [6.121, 3.861, 9.42], [8.904, 10.156, 6.164], [3.611, 9.394, 7.942], [0.962, 7.053, 6.176], [5.136, 4.046, 12.616], [0.007, 8.093, 9.955], [6.539, 5.097, 10.326], [0.919, 0.077, 10.072], [6.767, 6.289, 12.518], [8.231, 10.062, 11.616], [4.088, 7.838, 11.226], [8.875, 8.168, 7.89], [4.966, 9.235, 8.833], [0.256, 5.11, 8.209], [4.26, 6.542, 12.184], [10.442, 5.201, 11.394], [3.306, 9.262, 6.342], [1.026, 7.922, 11.199], [5.114, 10.49, 9.857], [8.444, 2.309, 6.396], [2.497, 6.623, 24.443], [2.218, 0.264, 20.806], [2.493, 1.374, 24.446], [7.2, 8.726, 20.071], [5.995, 9.063, 24.502], [0.692, 4.183, 19.623], [4.242, 1.413, 22.491], [1.484, 1.835, 18.531], [9.496, 5.252, 22.971], [4.245, 2.666, 24.076], [0.746, 7.915, 24.073], [9.13, 4.158, 19.013], [7.744, 7.916, 24.073], [7.381, 4.635, 15.02], [0.744, 6.313, 20.318], [9.934, 0.238, 20.72], [7.744, 1.416, 22.491], [0.746, 2.665, 24.074], [0.747, 2.082, 20.522], [2.496, 9.063, 24.505], [4.174, 0.583, 18.644], [0.747, 4.137, 22.685], [0.741, 1.414, 22.49], [2.496, 3.814, 24.503], [9.494, 6.62, 24.444], [7.742, 6.665, 22.489], [2.569, 5.464, 20.849], [7.05, 0.137, 16.853], [5.994, 6.622, 24.443], [9.496, 3.811, 24.497], [7.789, 5.759, 18.825], [2.498, 0.002, 22.976], [0.821, 9.443, 20.029], [5.995, 1.373, 24.446], [5.995, 5.252, 22.972], [9.824, 3.304, 15.309], [9.407, 5.467, 20.842], [7.932, 6.959, 20.384], [4.248, 1.672, 20.315], [7.745, 9.388, 22.686], [5.995, 0.002, 22.976], [9.496, 9.06, 24.497], [5.996, 3.814, 24.5], [7.522, 1.702, 20.296], [4.243, 6.663, 22.486], [5.893, 2.614, 20.869], [8.242, 6.813, 16.389], [2.63, 2.857, 20.655], [4.08, 5.815, 18.825], [4.245, 4.136, 22.686], [4.245, 7.914, 24.073], [9.306, 2.724, 20.515], [4.428, 3.237, 18.842], [7.746, 2.666, 24.074], [9.165, 5.439, 15.316], [5.912, 4.734, 18.703], [4.245, 9.386, 22.687], [2.133, 7.926, 20.4], [2.736, 4.253, 19.044], [4.042, 7.01, 20.415], [9.497, 0.001, 22.974], [0.749, 9.388, 22.687], [2.496, 5.251, 22.973], [7.745, 4.138, 22.684], [5.931, 0.08, 20.814], [7.32, 3.281, 18.941], [7.398, 0.629, 18.634], [1.284, 6.445, 18.284], [1.971, 4.396, 17.137], [9.496, 1.369, 24.446], [0.744, 6.662, 22.489], [9.924, 7.892, 20.125], [7.611, 7.965, 16.197], [6.17, 5.068, 15.471], [9.972, 5.061, 17.337], [7.626, 8.611, 14.927], [9.643, 2.156, 16.262], [2.809, 0.669, 16.7], [5.834, 4.923, 16.786], [5.976, 5.94, 20.678], [10.009, 9.301, 14.544], [7.012, 8.694, 17.161], [4.114, 0.635, 17.313], [8.959, 8.424, 14.03], [5.179, 0.631, 16.484], [0.771, 6.132, 15.684], [4.867, 8.68, 19.848], [6.002, 9.328, 20.177], [1.447, 0.793, 17.416], [8.418, 8.756, 12.582], [8.509, 1.198, 15.88], [9.218, 6.904, 13.944], [0.984, 9.977, 18.058], [9.512, 2.553, 17.718], [0.488, 1.23, 16.258], [0.953, 5.544, 17.055]]}, "structure_after_r2SCAN": {"cell_angstrom": [10.5, 10.5, 30.0], "elements": "O O O O Si O O Si O O O Si O O Si O O Si O O O O O O O O O O Si O Si O Si O O Si O Si O O O O Si O Si O O Si O O Si Si Si O O Si O O O O O Si Si O Si Si O Si Si Si O O O O O O O O O O Hf Hf Hf Hf Hf O Hf O O Hf Hf O O O O O O O O Hf O O O Hf Hf O Hf O O Hf Hf O Hf O O Hf O O O O O O Hf O O Hf Hf Hf O O Hf Hf Hf O Hf O O O O O O O O O B B O O P O O O O O B P O O O B P O O O O O O P", "tags": "010000101011000010001100101101100111011101101010101010001111111000110110212121212221211122121222221122121221111222212111122112112111222211111221111111111111111111111111", "positions_angstrom": [[1.927, 1.31, 7.891], [7.996, 7.106, 10.2], [3.949, 4.829, 6.12], [0.362, 1.265, 5.77], [1.901, 1.433, 6.258], [4.692, 8.739, 5.636], [4.916, 5.816, 14.571], [2.369, 4.428, 6.25], [1.349, 1.459, 12.275], [0.579, 6.617, 7.694], [0.574, 6.597, 11.978], [5.196, 5.656, 12.976], [9.398, 4.539, 7.471], [5.057, 4.369, 8.32], [8.849, 8.543, 6.316], [2.846, 0.21, 5.744], [0.812, 9.251, 12.246], [0.757, 1.27, 9.007], [10.086, 7.746, 5.594], [2.122, 8.178, 6.115], [9.428, 0.624, 11.799], [8.83, 5.156, 11.74], [7.41, 8.107, 5.683], [7.438, 3.297, 8.696], [5.414, 2.776, 10.353], [5.612, 6.641, 6.929], [4.872, 7.913, 9.802], [2.472, 7.952, 10.73], [5.364, 5.053, 6.89], [0.608, 4.001, 12.118], [4.482, 2.9, 11.668], [6.166, 9.104, 7.754], [8.04, 3.655, 7.219], [2.979, 3.311, 11.274], [0.087, 5.184, 9.792], [8.887, 8.249, 9.491], [9.86, 1.13, 8.203], [0.505, 0.221, 11.669], [4.459, 1.358, 12.185], [0.812, 2.597, 9.934], [2.357, 2.89, 5.696], [8.226, 9.642, 9.999], [7.528, 5.958, 11.228], [6.804, 4.389, 6.409], [1.455, 2.834, 11.414], [1.598, 4.3, 7.705], [4.508, 9.205, 12.03], [5.981, 8.136, 6.446], [6.747, 0.284, 11.879], [1.528, 5.65, 5.495], [5.185, 0.085, 11.48], [9.491, 1.085, 6.616], [6.118, 3.862, 9.422], [8.904, 10.156, 6.164], [3.611, 9.394, 7.942], [0.962, 7.053, 6.176], [5.047, 4.056, 12.655], [-0.094, 8.126, 10.01], [6.52, 5.09, 10.345], [0.929, 0.088, 10.085], [6.653, 6.268, 12.56], [8.171, 10.15, 11.53], [4.012, 7.879, 11.196], [8.875, 8.168, 7.89], [4.966, 9.235, 8.833], [0.256, 5.11, 8.209], [4.156, 6.544, 12.097], [10.401, 5.251, 11.399], [3.306, 9.262, 6.342], [0.947, 7.981, 11.236], [5.093, 10.5, 9.846], [8.444, 2.309, 6.396], [1.754, 7.024, 24.697], [1.478, 0.649, 21.085], [1.75, 1.775, 24.7], [6.496, 9.119, 20.244], [5.251, 9.464, 24.756], [-0.043, 4.564, 19.907], [3.498, 1.815, 22.746], [0.62, 2.106, 18.82], [8.752, 5.653, 23.226], [3.502, 3.068, 24.33], [0.003, 8.317, 24.328], [8.394, 4.556, 19.24], [7.0, 8.317, 24.327], [6.932, 4.901, 15.416], [0.01, 6.703, 20.584], [9.19, 0.623, 20.984], [7.001, 1.817, 22.745], [0.002, 3.067, 24.328], [0.001, 2.483, 20.783], [1.752, 9.465, 24.759], [3.384, 0.976, 18.903], [0.003, 4.538, 22.94], [-0.002, 1.816, 22.744], [1.752, 4.216, 24.757], [8.75, 7.021, 24.698], [6.999, 7.067, 22.743], [1.853, 5.866, 21.119], [6.302, 0.722, 17.01], [5.25, 7.024, 24.698], [8.752, 4.213, 24.751], [7.048, 6.169, 19.02], [1.754, 0.403, 23.231], [0.086, 9.827, 20.29], [5.251, 1.775, 24.7], [5.251, 5.654, 23.227], [9.356, 3.701, 15.546], [8.651, 5.864, 21.083], [7.164, 7.33, 20.618], [3.517, 2.057, 20.567], [7.001, 9.79, 22.94], [5.252, 0.404, 23.23], [8.752, 9.461, 24.751], [5.252, 4.215, 24.754], [6.787, 2.079, 20.52], [3.499, 7.065, 22.741], [5.169, 2.968, 21.136], [7.69, 7.308, 16.434], [1.898, 3.242, 20.894], [3.402, 6.219, 19.074], [3.501, 4.538, 22.94], [3.501, 8.316, 24.328], [8.555, 3.115, 20.742], [3.723, 3.642, 19.105], [7.002, 3.068, 24.328], [8.671, 5.827, 15.544], [5.187, 5.139, 18.825], [3.502, 9.788, 22.941], [1.402, 8.32, 20.677], [2.034, 4.667, 19.344], [3.323, 7.412, 20.664], [8.753, 0.403, 23.228], [0.005, 9.79, 22.941], [1.752, 5.653, 23.227], [7.001, 4.54, 22.939], [5.217, 0.447, 21.06], [6.571, 3.686, 19.189], [6.654, 1.02, 18.839], [0.739, 6.744, 18.598], [1.266, 4.66, 17.445], [8.752, 1.771, 24.7], [0.001, 7.064, 22.743], [9.212, 8.269, 20.351], [7.139, 8.458, 16.023], [5.658, 5.325, 15.63], [9.325, 5.527, 17.636], [7.258, 8.859, 14.681], [8.962, 2.588, 16.468], [2.02, 1.046, 16.965], [5.136, 5.271, 16.902], [5.26, 6.357, 20.948], [9.691, 9.479, 14.584], [6.476, 9.31, 16.856], [3.326, 1.054, 17.571], [8.679, 8.603, 13.996], [4.39, 1.123, 16.747], [0.251, 6.492, 15.999], [4.152, 9.066, 20.079], [5.295, 9.713, 20.392], [0.66, 1.092, 17.682], [8.358, 8.825, 12.474], [7.759, 1.749, 16.02], [8.917, 7.07, 14.027], [0.251, 10.245, 18.288], [8.76, 3.011, 17.909], [-0.323, 1.51, 16.542], [0.342, 5.883, 17.361]]}, "run_times": ["melt and quench of 2 cells with the learned potential PET-MAD, 64 runs (168 atoms): 2,124 to 6,098 s each on 4 vCPUs (AMD EPYC, Intel Xeon).", "r²SCAN relaxation, 128 runs (168 atoms): 118 to 1,279 s each on 16 vCPUs (AMD EPYC, Intel Xeon).", "HSE06 single point, 4 runs (168 atoms): 417 to 1,063 s each on 16 vCPUs (AMD EPYC, Intel Xeon)."]}